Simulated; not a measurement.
{"formula": "AgCuGa2O4", "space_group": "P-6m2", "property": "effective masses", "method": {"name": "r²SCAN without spin–orbit coupling or phonons, as the bare bands' conductivity masses, averaged over each edge's carriers at 300 K", "program": "The DFT code and BoltzTraP2 26.3.1"}, "notes": ["A carrier's mass is the harmonic mean over directions.", "The distance to the next band is the least at one k-point, among the states within 0.1 eV of the edge.", "Values are capped at 50 mₑ. A heavier mass is only rough, and the interpolation's noise can make it far too light.", "The remaining notes are on the crystal's structure and ground state.", "r²SCAN binds monovalent Cu in oxides too weakly against divalent Cu and the metal, by about 0.1 eV for each Cu atom in our test against measurement. So it makes Cu₂O unstable against CuO and Cu, though the real one is stable.", "r²SCAN puts Cu's and Ag's filled d levels too high, so such a compound's gap is typically 0.8 to 1.5 eV too narrow, and can close."], "caution": "Some of these results are doubtful; see the notes after them.", "values": {"electron_mass_mₑ": 0.49, "electron_masses_by_direction_mₑ": {"in the ab plane": 0.58, "along c": 0.37}, "electron_density_of_states_mass_mₑ": 0.49, "effective_density_of_conduction_states_at_300_K_per_cm3": 8.5e+18, "conduction_bottom_at": "Γ", "distance_to_the_next_conduction_band_eV": 1.65, "hole_mass_mₑ": 3.2, "hole_masses_by_direction_mₑ": {"in the ab plane": 2.2, "along c": "over 50"}, "hole_density_of_states_mass_mₑ": 10, "effective_density_of_valence_states_at_300_K_per_cm3": 8.1e+20, "valence_top_at": "H", "distance_to_the_next_valence_band_eV": 0.84}, "structure": {"cell": {"a": 2.976, "c": 11.923}, "sites": [["Ag", "1a", 0, 0, 0], ["Cu", "1d", "1/3", "2/3", 0.5], ["Ga", "2i", "2/3", "1/3", 0.2605], ["O", "2g", 0, 0, 0.1763], ["O", "2h", "1/3", "2/3", 0.3449]], "relaxed_in": "r²SCAN", "starting_structure": "a calculated one from the Open Quantum Materials Database"}, "ground_state": {"method": "r²SCAN", "program": "dft", "energy_above_hull_meV_per_atom": 31, "magnetic_order": "none"}, "notes_on_the_results": {"notes": ["Holes, whose edge lies at H: 2.18 mₑ in the ab plane and 74 along c, with a harmonic mean of 3.22. Their density-of-states mass, with all bands and valleys, is 10.2 mₑ. At the edge's own wavevector, the next band lies 0.86 eV lower. Among the states within 0.1 eV of the edge, that vertical distance falls to about 0.84 eV.", "The gap of these bands, 0.60 eV, is well under HSE06's with spin–orbit coupling, 1.64, so their edges may be other states than the real ones, or have other shapes."], "on_the_method": {"known_error": "We have no test on bands as narrow as its holes', whose masses depend strongly on the functional, and whose real carriers often hop as small polarons."}}, "run_times": {"this_property": ["r²SCAN single point with band energies, 3 runs (8 atoms, 363 k-points): from 13 s (bands at 72 k-points) to 19 s (bands at 242 k-points) on 4 vCPUs (AMD EPYC), summing to 50 s.", "r²SCAN single point with band energies, 2 runs (8 atoms, 363 k-points, bands at 320 k-points): 6 to 14 s each on 16 vCPUs.", "BoltzTraP2, band interpolation and Boltzmann transport (8 atoms, 2 bands, 466 irreducible k-points): 10 s on 4 vCPUs (AMD EPYC).", "Together these used 9.3 vCPU-minutes."]}}